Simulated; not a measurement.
{"formula": "TeO3", "space_group": "Pnna", "property": "elastic stiffness", "method": {"name": "r²SCAN, from the stresses under strains of about 1% with the atoms relaxed, at 0 K", "program": "dft", "known_error": "In our tests of r²SCAN on semiconductors and insulators without moments, the bulk modulus was typically 6% from the measured one (167 crystals), and the shear modulus 4%, mostly too high (57)."}, "notes": ["The constants are the independent ones, in Voigt's notation, with x along a and y in the plane of a and b.", "The first three moduli are a polycrystal's, as Hill's means of Reuss's and Voigt's bounds, and they give the sound speeds and the Debye temperature. The hydrostatic bulk modulus is a single crystal's, in the limit of zero pressure. The minimum conductivity is Cahill's estimate of what vibrations alone would carry in the same solid fully disordered, at high temperature, and isn't the crystal's.", "An elastically stable crystal can still have unstable vibrations.", "The values leave out spin–orbit coupling.", "The remaining notes are on the crystal's structure and ground state.", "The gap in r²SCAN is typically 20 to 30% too narrow, by our tests."], "structure": {"cell": {"a": 5.141, "b": 4.819, "c": 8.363}, "sites": [["Te", "4c", 0.25, 0, 0.0925], ["O", "4d", 0.1136, 0.25, 0.25], ["O", "8e", 0.065, 0.2133, 0.9266]], "relaxed_in": "r²SCAN", "starting_structure": "a calculated one from the Alexandria database"}, "values": {"bulk_modulus_GPa": 87.1, "shear_modulus_GPa": 47.9, "young_modulus_GPa": 121, "poisson_ratio": 0.27, "elastically_stable": true, "elastic_constants_GPa": {"C11": 222, "C12": 24.6, "C13": 93.8, "C22": 97.5, "C23": 55.0, "C33": 210, "C44": 63.2, "C55": 61.5, "C66": 22.1}, "density_g_per_cm3": 5.63, "hydrostatic_bulk_modulus_GPa": 76.8, "bulk_modulus_bounds_GPa": [76.8, 97.4], "shear_modulus_bounds_GPa": [42.7, 53.1], "universal_anisotropy_index": 1.5, "bulk_over_shear_modulus": 1.82, "young_moduli_along_x_y_z_GPa": [180, 83.1, 149], "linear_compressibilities_along_x_y_z_per_TPa": [3.07, 8.88, 1.07], "longitudinal_sound_speed_km_per_s": 5.18, "transverse_sound_speed_km_per_s": 2.92, "mean_sound_speed_km_per_s": 3.24, "debye_temperature_K": 411, "minimum_lattice_thermal_conductivity_W_per_m_K": 1.1}, "measured": ["Measured on TeO3 (amorphous, α): density 5.075 g/cm³ (289 K).", "Measured on TeO3 (R-3c): density 5.07 g/cm³.", "Measured on TeO3 (α): density 5.08 g/cm³."], "ground_state": {"method": "r²SCAN", "program": "dft", "energy_above_hull_meV_per_atom": 42, "magnetic_order": "none"}, "notes_on_the_results": {"notes": ["The remaining notes are on the crystal's structure and ground state.", "The crystal lies 42 meV per atom above another structure of this formula, a measured one (COD 7035629) in space group R-3c."]}, "run_times": {"this_property": ["r²SCAN relaxation in a fixed cell for the elastic constants, 7 runs (16 atoms, 90 k-points): from 7 s (1 step) to 15 s (4 steps) on 16 vCPUs (AMD EPYC), summing to 85 s."]}}